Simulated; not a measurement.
{"formula": "KNa3Au2P2", "space_group": "Pm", "property": "effective masses", "method": {"name": "r²SCAN without spin–orbit coupling or phonons, as the bare bands' conductivity masses, averaged over each edge's carriers at 300 K", "program": "The DFT code and BoltzTraP2 26.3.1", "known_error": "In our tests against HSE06 with spin–orbit coupling, r²SCAN's mean masses were 8% off for the electrons of 12 semiconductors and 13% off for the holes of nine, which were mostly too light."}, "notes": ["A carrier's mass is the harmonic mean over directions.", "The distance to the next band is the least at one k-point, among the states within 0.1 eV of the edge.", "Spin–orbit coupling on its heavy atoms can change the masses markedly.", "Coordinates of k are in the reciprocal axes of the conventional cell."], "values": {"electron_mass_mₑ": 0.22, "electron_masses_by_direction_mₑ": {"along b": 0.098, "at 3° from c": 0.48, "at 3° from the normal to the bc plane": 0.81}, "electron_density_of_states_mass_mₑ": 0.32, "effective_density_of_conduction_states_at_300_K_per_cm3": 4.6e+18, "conduction_bottom_at": "Γ", "distance_to_the_next_conduction_band_eV": 0.73, "hole_mass_mₑ": 0.99, "hole_masses_by_direction_mₑ": {"along b": 0.67, "at 10° from c": 0.98, "at 10° from the normal to the bc plane": 2.0}, "hole_density_of_states_mass_mₑ": 0.97, "effective_density_of_valence_states_at_300_K_per_cm3": 2.4e+19, "valence_top_at": "zone-boundary point k = (0.5, 0, −0.5)", "distance_to_the_next_valence_band_eV": 0.25}, "structure": {"cell": {"a": 5.594, "b": 5.87, "c": 5.827, "beta": 104}, "sites": [["K", "1a", 0, 0, 0], ["Na", "1a", 0.3512, 0, 0.6497], ["Na", "1b", 0.0744, 0.5, 0.3527], ["Na", "1b", 0.7074, 0.5, 0.6952], ["Au", "2c", 0.5377, 0.2535, 0.1767], ["P", "1a", 0.7858, 0, 0.4577], ["P", "1b", 0.269, 0.5, 0.8961]], "relaxed_in": "r²SCAN", "starting_structure": "a calculated one from the Open Quantum Materials Database"}, "ground_state": {"method": "r²SCAN", "program": "dft", "energy_above_hull_meV_per_atom": 28, "magnetic_order": "none"}, "notes_on_the_results": {"notes": ["The remaining notes are on the crystal's structure and ground state.", "At its size, the gap in r²SCAN is typically 20 to 40% too narrow, by our tests, and can be under half the real one."]}, "run_times": {"this_property": ["r²SCAN single point with band energies (8 atoms, 126 k-points, bands at 87 k-points): 35 s on 4 vCPUs (Intel Xeon).", "r²SCAN single point with band energies, 4 runs (8 atoms, 126 k-points): from 12 s (bands at 254 k-points) to 21 s (bands at 281 k-points) on 16 vCPUs (Intel Xeon), summing to 63 s.", "BoltzTraP2, band interpolation and Boltzmann transport (8 atoms, 3 bands, 586 irreducible k-points): 7 s on 4 vCPUs (AMD EPYC).", "Together these used 20 vCPU-minutes."]}}